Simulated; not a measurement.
{"formula": "Ca3Rh2H", "space_group": "C2/c", "property": "orbital make-up of the electronic states", "method": {"name": "r²SCAN, with Löwdin's projections of the states", "program": "our DFT code", "known_error": "In our tests on 61 crystals, our DFT code and VASP agreed within 0.05 eV on a centre and 1 point on a share nine times in ten, but another choice of orbitals often changes a share by 10 to 60% of itself, and typically moves a centre by 0.1 eV, or by 0.3 for an early metal's d and 0.7 for a metal's p."}, "notes": ["Our DFT code projects the states on free atoms' orbitals, made orthogonal by Löwdin's method, and our own script averages over energy, so counts and shares are approximate.", "A shell's centre is the mean energy of the middle 80% of its filled states, over all its element's atoms, and its marks are the means around their 10% and 90% points. Its count includes its share of the bonds, so a formally empty shell has one too.", "Energies are from the Fermi level, and states are counted down to −12 eV. A shell may have gaps between its marks, so its centre is a mean and needn't be a level. Weight in a distant band can pull a mark far out, and the centre too.", "Densities of states are of both spins, and are converged to about 5%, except beside narrow peaks and in dips. Those at the Fermi level are averaged over about 0.1 eV, so beside a steep edge they take in its tail.", "The rest of the states lies in shells that aren't named, such as most elements' outer s, or in no orbital, as between the atoms. Most metals' empty p shells aren't projected on, so their neighbours' counts and shares take in part of that weight.", "The empty d shell of Ca is projected on for the shares, and not for the counts.", "The d shell of Ca is wide enough to take in part of the neighbours' states, so its weight at the Fermi level can be too high."], "structure": {"cell": {"a": 8.955, "b": 7.855, "c": 6.99, "beta": 103.92}, "sites": [["Ca", "4e", 0, 0.1009, 0.25], ["Ca", "8f", 0.1671, 0.4334, 0.9659], ["Rh", "8f", 0.1496, 0.2334, 0.6202], ["H", "4e", 0, 0.7842, 0.25]], "relaxed_in": "r²SCAN", "starting_structure": "a calculated one from the Alexandria database"}, "values": {"filled_shells": {"Rh 4d": {"electrons_per_atom": 8.9, "centre_eV": -1.87, "lower_mark_eV": -2.7, "upper_mark_eV": -1.1}, "H 1s": {"electrons_per_atom": 1.3, "centre_eV": -5.72, "lower_mark_eV": -6.6, "upper_mark_eV": -1.3}}, "states_at_the_fermi_level_per_eV_per_atom": 0.22, "mean_states_per_eV_per_atom_in_ranges_from_the_fermi_level": {"−1.5 to 0 eV": 0.77, "−0.3 to 0 eV": 0.23, "0 to 0.3 eV": 0.21, "0 to 1.5 eV": 0.4}, "shares_at_the_fermi_level_percent": {"Ca 3d": 34, "Rh 4d": 27, "H 1s": 1, "the rest": 38}, "states_at_the_fermi_level_per_eV_per_atom_of_its_element": {"Ca 3d": 0.15, "Rh 4d": 0.18, "H 1s": 0.008}}, "ground_state": {"method": "r²SCAN", "program": "our DFT code", "energy_above_hull_meV_per_atom": 1, "magnetic_order": "none"}, "notes_on_the_results": {"notes": ["Within 1.5 eV of the Fermi level the density of states, per eV and atom and averaged over about 0.1 eV, is highest (2.31) at −1.45 eV. It stays above half of that from −2.73 to −1.12 eV, which reaches beyond those 1.5 eV. Within 1.5 eV of the Fermi level it is lowest (0.21) at +0.10 eV."]}, "run_times": {"this_property": ["Our DFT code, r²SCAN single point with density of states, 2 runs (12 atoms, 6×6×6 k-mesh, 1,210-point k-mesh for the density of states): 49 to 51 s each on 16 vCPUs (Intel Xeon).", "Of these, the runs added for the analysis of the shells (methods run: r²SCAN) used 14 vCPU-minutes.", "Of these, the runs added for the analysis of the Fermi level (methods run: r²SCAN) used 13 vCPU-minutes.", "A calculation may also rest on runs that weren't added for it."]}}